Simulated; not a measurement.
{"formula": "AgCN", "space_group": "R3m", "property": "orbital make-up of the electronic states", "method": {"name": "r²SCAN+rVV10, with Löwdin's projections of the states", "program": "our DFT code", "known_error": "In our tests on 61 crystals, our DFT code and VASP agreed within 0.05 eV on a centre and 1 point on a share nine times in ten, but another choice of orbitals often changes a share by 10 to 60% of itself, and typically moves a centre by 0.1 eV, or by 0.3 for an early metal's d and 0.7 for a metal's p."}, "notes": ["Our DFT code projects the states on free atoms' orbitals, made orthogonal by Löwdin's method, and our own script averages over energy, so counts and shares are approximate.", "A shell's centre is the mean energy of the middle 80% of its filled states, over all its element's atoms, and its marks are the means around their 10% and 90% points. Its count includes its share of the bonds, so a formally empty shell has one too.", "What a shell has below the lowest energy that is counted, as in the 2s bands of N, O and F, is left out, so its count can be short.", "Energies are from the valence-band top, and states are counted down to −12 eV. A shell may have gaps between its marks, so its centre is a mean and needn't be a level. Weight in a distant band can pull a mark far out, and the centre too.", "The shares of the highest filled and the lowest empty state are means over any states that are degenerate with them. Those within 0.3 eV can differ, since a flatter band nearby can outweigh that state.", "The rest of the states lies in shells that aren't named, such as most elements' outer s, or in no orbital, as between the atoms. Most metals' empty p shells aren't projected on, so their neighbours' counts and shares take in part of that weight.", "The remaining notes are on the crystal's structure and ground state.", "The gap in r²SCAN+rVV10 is typically 20 to 30% too narrow, by our tests."], "values": {"filled_shells": {"Ag 4d": {"electrons_per_atom": 9.7, "centre_eV": -2.66, "lower_mark_eV": -4.8, "upper_mark_eV": -1.4}, "C 2p": {"electrons_per_atom": 2.5, "centre_eV": -3.99, "lower_mark_eV": -6.1, "upper_mark_eV": -1.7}, "N 2p": {"electrons_per_atom": 3.7, "centre_eV": -4.29, "lower_mark_eV": -7.7, "upper_mark_eV": -1.8}}, "shares_within_0.3_eV_of_the_valence_band_top_percent": {"Ag 4d": 49, "C 2p": 10, "N 2p": 8, "the rest": 33}, "shares_within_0.3_eV_of_the_conduction_band_bottom_percent": {"C 2p": 40, "N 2p": 25, "Ag 4d": 1, "the rest": 34}, "shares_of_the_highest_filled_state_percent": {"Ag 4d": 49, "C 2p": 11, "N 2p": 7, "the rest": 32}, "shares_of_the_lowest_empty_state_percent": {"C 2p": 41, "N 2p": 24, "the rest": 34}}, "structure": {"cell": {"a": 5.757, "c": 5.248}, "sites": [["Ag", "3a", 0, 0, 0], ["C", "3a", 0, 0, 0.3851], ["N", "3a", 0, 0, 0.6063]], "relaxed_in": "r²SCAN+rVV10", "starting_structure": "a calculated one from the Materials Project"}, "ground_state": {"method": "r²SCAN+rVV10", "program": "our DFT code", "energy_above_hull_meV_per_atom": 507, "magnetic_order": "none"}, "run_times": {"this_property": ["Our DFT code, r²SCAN+rVV10 single point with density of states (3 atoms, 7×7×7 k-mesh, 15×15×15 k-mesh for the density of states): 18 s on 4 vCPUs (AMD EPYC)."]}}